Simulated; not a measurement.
{"formula": "CuAu3F9", "space_group": "C222_1", "property": "Mössbauer parameters", "of": {"nucleus": "197Au"}, "method": {"name": "r²SCAN", "program": "dft", "known_error": "Those of linear gold(I) were 11 to 38% too small, and those of square-planar gold(III) up to 1.9 mm/s off, most of all where the measured one is near zero. These runs use the DFT code's usual PAW data, as the ground state did."}, "notes": ["The hyperfine field rests on the calculated magnetic order, leaves out its orbital and dipolar parts, which can be as large, and isn't given as a value. It has hardly been tested at this nucleus, and may be several times off.", "Spin–orbit coupling is left out, which can move the gradients at and beside Au. In our tests it moved some heavy elements' by next to nothing, and Bi's in Bi₂Se₃ by over half.", "The gradients are those of the magnetic state, whose order, uneven filling of the orbitals or slight distortion can give a site a gradient or an asymmetry that the structure's symmetry forbids.", "The remaining notes are on the crystal's structure and ground state.", "r²SCAN can choose the wrong magnetic order, or give one to a crystal that really has none."], "caution": "The crystal's structure or ground state is in some doubt; see the notes after the results.", "values": {"sites": {"Au1": {"isomer_shift_mm_per_s": null, "quadrupole_splitting_mm_per_s": -2.38, "Vzz_1e21_V_per_m2": -21.0, "asymmetry": 0.66, "Vzz_axis": "along a", "contact_hyperfine_field_T": null}, "Au2": {"isomer_shift_mm_per_s": null, "quadrupole_splitting_mm_per_s": -2.38, "Vzz_1e21_V_per_m2": -21.8, "asymmetry": 0.43, "Vzz_axis": "at 87° to its shortest bond (to F)", "contact_hyperfine_field_T": null}}}, "structure": {"cell": {"a": 9.136, "b": 12.258, "c": 6.788}, "sites": [["Cu", "4a", 0.2452, 0, 0], ["Au", "4a", 0.7507, 0, 0], ["Au", "8c", 0.0075, 0.2527, 0.5586], ["F", "4b", 0, 0.2811, 0.25], ["F", "8c", 0.0588, 0.1035, -0.0041], ["F", "8c", 0.0797, 0.4028, 0.5829], ["F", "8c", 0.2432, 0.1429, 0.3841], ["F", "8c", 0.2453, 0.4297, 0.2546]], "relaxed_in": "r²SCAN", "starting_structure": "a calculated one from the Alexandria database"}, "ground_state": {"method": "r²SCAN", "program": "dft", "energy_above_hull_meV_per_atom": 65, "magnetic_order": "ferromagnetic", "kind_of_order_is_decided_in_this_method": false}, "notes_on_the_results": {"notes": ["The parameters are for atoms at rest. Velocities are for the γ ray of 77.3 keV. The splitting has the sign of eQVzz, for the ground level's tabulated quadrupole moment Q of +547 mb (Stone, IAEA, INDC(NDS)-0833, 2021). A site's number counts its element's sites in the structure's order.", "At Au1 the isomer shift comes out as −0.80 mm/s.", "At Au1 the calculation gives a contact hyperfine field of +3.8 T, counted as positive along the crystal's net spin moment.", "At Au2 the isomer shift comes out as −1.26 mm/s.", "At Au2 the calculation gives a contact hyperfine field of +10.4 T, counted as positive along the crystal's net spin moment.", "By Löwdin's projections in the DFT code, Au1's d orbitals hold 8.82 electrons, and dxy + dx²−y² − (dxz + dyz)/2 − dz² is −0.91, with z along the axis of Vzz; Au2's d orbitals hold 9.12 electrons, and dxy + dx²−y² − (dxz + dyz)/2 − dz² is −0.67, with z along the axis of Vzz. These counts move charge from anions to cations, so they compare only between sites with like neighbours, and to about 0.03 electron. A positive imbalance makes Vzz more positive, but uneven p orbitals, which aren't counted, often outweigh it.", "The isomer shift is against a source in Pt, from the density at the nucleus by a straight line that is fitted to the measured shifts of 12 sites. It misses those by nearly a fifth of their range, so the shift isn't given as a value.", "The remaining notes are on the crystal's structure and ground state.", "The magnetic order is undecided, since the lowest states are too close to rank with confidence.", "Without a U, the gap in r²SCAN of a compound with moments on an open d shell can be several times too narrow."]}, "run_times": {"this_property": ["r²SCAN single point with electric field gradients (26 atoms, 96 k-points, spin-polarised): 2.7 min on 4 vCPUs (Intel Xeon).", "r²SCAN single point (26 atoms, 96 k-points, spin-polarised): 82 s on 16 vCPUs (AMD EPYC).", "Together these used 33 vCPU-minutes."]}}